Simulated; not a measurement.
{"formula": "BaCu2GeS4", "space_group": "P3_121", "property": "point defect", "of": {"defect": "Nd on Cu's site"}, "method": {"name": "HSE06 supercell at one k-point, with the atoms held where r²SCAN left them after a search in PBEsol, and corrected for its size, with the 4f electrons of Nd held in the core, as many as Nd³⁺ has", "program": "VASP 6.6.1, with our DFT code for the band gap and the permittivities, and pydefect 0.10.1 for the correction", "known_error": "This sort of defect wasn't checked systematically, but donors' levels deeper than 0.1 eV were 0.3 eV from measured ones on average, and anion vacancies' 0.5 eV; any level at which the 4f shell of Nd gains or loses an electron is missing, and so is any charge that needs one."}, "notes": ["Charges from +2 to −2 were calculated, in a supercell of 72 atoms whose images lie 10.8 Å apart. There, at one mean-value k-point, away from Γ, VASP relaxed 21 defect structures with PBEsol, and then, with r²SCAN, the best at each charge that the defect held. A relaxation stops, often at its first step in the second functional, once it is predicted to gain under 4 meV more in the first or 8 meV in the second, and that gain is counted. One that runs out of steps may have up to 50 meV left. The size correction (after Kumagai and Oba) uses a static permittivity of 10.3 to 10.4 by axis.", "The 4f electrons of Nd are held in the core, so any band edge, level or trapping that they would bring is left out.", "Only the nearest neighbours are listed, so longer bonds may be left out.", "The remaining notes are on the crystal's structure and ground state.", "A measured crystal that otherwise matches it is reported with a distortion to a lower symmetry, which the calculated one lacks.", "r²SCAN puts Cu's and Ag's filled d levels too high, so such a compound's gap is typically 0.6 to 1.1 eV too narrow, and can close."], "values": {"host_band_gap_eV": 2.39, "stable_charges": [2, 0, -2], "transition_levels": [{"charges": "+2/0", "above_valence_band_eV": 1.31, "below_conduction_band_eV": 1.08}, {"charges": "0/-2", "above_valence_band_eV": 2.08, "below_conduction_band_eV": 0.3}]}, "structure": {"cell": {"a": 6.229, "c": 15.446}, "sites": [["Ba", "3a", 0.4318, 0, "1/3"], ["Cu", "6c", 0.0684, 0.4218, 0.4221], ["Ge", "3b", 0.2886, 0, "5/6"], ["S", "6c", 0.0461, 0.5306, 0.0528], ["S", "6c", 0.0944, 0.7632, 0.498]], "relaxed_in": "r²SCAN", "starting_structure": "a measured one from the Crystallography Open Database"}, "ground_state": {"method": "r²SCAN", "program": "our DFT code", "energy_above_hull_meV_per_atom": 0, "magnetic_order": "none"}, "notes_on_the_results": {"notes": ["VASP then ran HSE06 on five of the defect's structures and on the perfect cell, with the atoms held. Those are the states that were stable in r²SCAN or might become so, and the hybrid hasn't tested any other charge. The valence-band top is the perfect cell's highest level, moved by r²SCAN's step from its k-point to the true top, and the gap of 2.4 eV is HSE06's by our DFT code.", "As the Fermi level rises through the gap, the defect's charge goes from +2 to 0, then −2. (+2/0) lies 1.31 eV above the valence-band top and 1.08 eV below the conduction-band bottom. It takes more than one electron at once (negative U), and there the charge +1 lies 0.22 eV higher. (0/−2) lies 2.08 eV above the valence-band top and 0.30 eV below the conduction-band bottom. It takes more than one electron at once (negative U), and there the charge −1 lies 0.18 eV higher.", "Counting from the valence-band top, the study from r²SCAN's energies, in the same gap, has (+2/0) at 1.26 eV; (0/−2) at 2.02 eV.", "At a charge of +2, it has 6 S at 2.69 to 3.08 Å, where Cu had 4 S at 2.33 to 2.39 Å, and lies 1.0 Å off the site. At a charge of 0, it has 5 S at 2.65 to 3.05 Å and 1 Ge at 2.90 Å, where Cu had 4 S at 2.33 to 2.39 Å (of which 1 S is now 3.66 Å away), and lies 1.5 Å off the site. At a charge of −2, it has 6 S at 2.66 to 3.04 Å, 1 Ge at 2.86 Å and 1 Cu at 3.02 Å, where Cu had 4 S at 2.33 to 2.39 Å (of which 1 S is now 4.05 Å away), and lies 1.9 Å off the site, and 2 S atoms have moved 0.9 to 1.1 Å off their sites.", "The remaining notes are on the crystal's structure and ground state.", "The crystal's relaxation began in space group P3_1 with 24 atoms in the primitive cell, and ended within 0.03 Å of the higher symmetry of space group P3_121."]}, "run_times": {"this_property": ["Our DFT code, r²SCAN single point (24 atoms, 36 k-points): 27 s on 4 vCPUs (Intel Xeon Platinum 8259CL).", "Our DFT code, HSE06 single point with band energies (24 atoms, 36 k-points, bands at 1 k-point): 4.3 min on 16 vCPUs (AMD EPYC).", "Our DFT code, r²SCAN single point with band energies (24 atoms, 50 k-points, bands at 4 k-points): 38 s on 4 vCPUs (Intel Xeon Platinum 8488C).", "Our DFT code, r²SCAN DFPT Γ-point phonons, permittivity and Born charges with their ground state (24 atoms, 50 k-points, further k-points of its own for the field's response): 4.0 min on 16 vCPUs (AMD EPYC).", "pydefect, finite-size charge corrections, 23 runs: 2 to 3 s each on 4 vCPUs (AMD EPYC), summing to 55 s.", "Its runs, timed or not, include those on the perfect crystal, and the semilocal search for the defect's structures."]}}